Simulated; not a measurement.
{"material": "amorphous Si₉₃Al₇ oxynitride with 72% N", "nominal_atomic_percent": {"Al": 2.86, "N": 42.55, "O": 16.55, "Si": 38.04}, "how_its_cells_were_made": "The learned potential PET-MAD-S 1.6 cooled 6 melts of about 99 atoms (starting temperature 3700 to 4300 K) at 80 to 95 K/ps, with its pressure corrected to DFT's, to 45% of their starting temperature, and then to 300 K in a few ps. VASP, in r²SCAN+rVV10 without spin, then relaxed each glass's atoms and volume at 0 K. Springs kept the hot anions from pairing. So fast a quench leaves more disorder than a real glass has, and the composition may really crystallise or unmix.", "cell": "Number 1 of 6. One cell's values scatter about the glass's.", "atoms_in_the_cell": {"Al": 3, "N": 43, "O": 16, "Si": 38}, "structure": {"method": "A learned potential's quench, last relaxed in r²SCAN+rVV10 by our DFT code.", "cubic_cell_side_angstrom": 10.479, "positions_angstrom": {"Al": [[9.92, 2.82, 5.3], [5.91, 3.96, 9.23], [1.79, 0.81, 0.49]], "N": [[3.84, 9.97, 8.28], [7.35, 2.04, 0.05], [2.03, 2.01, 4.78], [4.5, 9.26, 5.22], [1.91, 9.63, 3.75], [5.58, 5.92, 1.79], [9.9, 4.05, 4.01], [8.28, 4.47, 1.37], [7.99, 7.49, 1.17], [2.48, 2.43, 0.15], [6.37, 9.8, 0.38], [6.79, 5.67, 9.76], [5.05, 1.8, 9.14], [0.05, 1.68, 0.47], [0.54, 3.21, 6.74], [8.44, 1.69, 2.46], [9.38, 6.44, 5.57], [3.53, 3.78, 2.84], [4.53, 0.8, 0.89], [4.36, 8.08, 0.0], [4.33, 8.67, 2.42], [9.63, 6.2, 2.95], [7.05, 0.02, 4.37], [1.65, 5.62, 4.09], [9.96, 1.07, 4.69], [2.99, 4.25, 6.24], [5.59, 3.65, 5.57], [0.84, 4.31, 1.68], [7.79, 2.55, 5.13], [9.61, 2.76, 8.9], [10.07, 8.09, 7.89], [5.15, 5.05, 7.92], [6.67, 7.72, 5.09], [1.26, 0.43, 9.1], [8.87, 0.47, 8.54], [7.59, 6.41, 7.2], [7.08, 3.0, 7.95], [4.28, 0.82, 3.8], [4.98, 3.66, 0.37], [4.22, 6.32, 5.56], [6.27, 3.29, 2.73], [1.4, 6.69, 6.44], [5.64, 1.06, 6.5]], "O": [[9.81, 5.34, 8.13], [8.79, 8.64, 3.68], [2.94, 1.53, 7.25], [8.95, 9.95, 0.68], [2.43, 7.85, 8.57], [7.24, 5.27, 4.38], [1.95, 1.46, 2.51], [0.04, 0.03, 2.53], [8.3, 9.36, 6.4], [5.21, 7.71, 7.75], [7.82, 8.58, 9.06], [1.58, 9.53, 6.77], [1.15, 4.17, 9.41], [2.96, 6.2, 1.78], [2.08, 9.66, 0.98], [0.18, 8.13, 1.8]], "Si": [[9.48, 0.78, 1.48], [4.3, 7.1, 1.51], [4.54, 0.95, 7.78], [10.38, 5.69, 4.41], [1.26, 8.0, 7.39], [6.73, 3.75, 4.31], [7.79, 8.89, 0.18], [3.64, 9.61, 3.74], [7.19, 5.92, 0.9], [9.71, 4.62, 2.38], [1.02, 0.79, 3.92], [1.1, 3.33, 0.32], [4.59, 4.78, 6.38], [5.1, 7.76, 5.77], [6.57, 2.53, 6.44], [6.29, 6.27, 8.28], [8.32, 1.19, 4.13], [7.75, 9.03, 4.89], [3.16, 2.14, 3.45], [4.07, 2.28, 0.06], [6.03, 0.93, 10.46], [9.35, 6.6, 7.29], [1.17, 9.27, 2.24], [5.43, 0.27, 4.97], [2.12, 2.83, 6.25], [5.01, 4.25, 1.96], [3.96, 8.33, 8.82], [10.28, 1.21, 9.22], [0.07, 3.95, 8.22], [8.82, 9.3, 7.95], [8.09, 2.08, 8.89], [7.55, 2.9, 1.59], [2.49, 5.84, 5.59], [7.67, 6.36, 5.48], [2.24, 0.03, 7.86], [4.74, 9.53, 0.97], [2.21, 4.96, 2.61], [9.2, 7.67, 2.41]]}}, "density": {"method": "The volume that VASP's r²SCAN+rVV10 gave after the learned potential's quench.", "known_error": "It was 4% from the measured density (root mean square) in 45 oxide glasses and dense films.", "g_per_cm3": 2.9}, "thermal_conductivity": {"method": "Calculated by the harmonic theory of Allen and Feldman, in r²SCAN+rVV10 without spin, by our plane-wave PAW DFT code. That relaxed the cell's atoms again at its volume, to 0.003 eV/Å, and found its force constants by perturbation theory, at 500 eV and Γ. They were interpolated to 4×4×4 wavevectors, with the long-ranged forces of the Born charges. A mode's diffusivity sums its couplings to the others by the heat flux, and we gave that sum's delta function a Gaussian's standard deviation of 1.8 meV, which is four spacings of the lower half of the modes. The modes have Bose–Einstein statistics, and the structure is frozen at every temperature. Anharmonicity, the long free paths of sound waves, any electrons' heat and a film's interfaces are left out.", "known_error": "It usually reads low, and it failed its check on films. For about 55 bulk oxide glasses at room temperature, it gave a median 0.8 of the measured value, and 0.65 to 1.1 for eight in ten. About a quarter of those were measured as diffusivities, which we multiplied by our own heat capacities. For 19 oxide and nitride films the median was 0.8 too, but that range was 0.5 to 1.6, and it predicted the changes between one laboratory's films no better than assuming none. In–Zn and In–Ga–Zn oxides read 0.45 to 0.75, and no oxide of Hf or Zr could be checked. Other temperatures are nearly unchecked, and the cold values can be much lower still, as Si₃N₄'s was at 100 K.", "cautions": ["Some of these results are doubtful; see the notes after them."], "at_300_k_w_per_m_k": 1.32, "along_x_y_and_z_at_300_k_w_per_m_k": [1.38, 1.32, 1.27], "by_temperature_w_per_m_k": {"100 K": 0.494, "150 K": 0.791, "200 K": 1.02, "250 K": 1.19, "300 K": 1.32, "400 K": 1.5, "500 K": 1.61, "600 K": 1.68}, "notes_on_the_results": {"cautions": ["In this cell, halving or doubling the Gaussian changes the value at 100 K by 12%."]}}, "dielectric_response": {"method": "Perturbation theory in r²SCAN+rVV10 by our DFT code, on a shifted 2×2×2 mesh, with the ions' part from the harmonic modes at Γ. One soft mode can dominate that part in a cell.", "known_error": "These weren't themselves checked against measurements. In 356 oxide cells both constants were a median 2% above those of a method in VASP, whose static constant erred by about 25% against measured oxides. That one was 1.6 to 1.8 times too high for five of nine films with much La or Zr, and only 0.4 to 0.6 of the four highest measured constants, those of Nb₂O₅, SrTa₂O₆, LaLuO₃ and a bismuth borate.", "electronic_dielectric_constant": 3.6, "static_dielectric_constant": 7.98, "mean_born_charges_e": {"Al": 2.75, "N": -2.35, "O": -2.0, "Si": 3.28}}, "run_times": ["r²SCAN+rVV10 relaxation, perturbation theory with a field and Allen–Feldman sums in our DFT code (100 atoms): 386 s on 16 vCPUs (AMD EPYC)."]}